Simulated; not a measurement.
{"formula": "SnP2S6", "space_group": "R3", "property": "relaxed structure and ground state", "method": {"name": "MS2", "program": "VASP 6.6.1", "in_general": "The crystal is relaxed with density functional theory in VASP, a plane-wave PAW code, using MS2, a meta-GGA functional, with spin. DFT starts from a learned potential's guess (PET-MAD or PET-OMat) where that lies near the starting structure, and from the starting structure too where the guess goes far. A few collinear magnetic orders are tried wherever a moment survives, and the relaxation keeps the starting symmetry unless such an order lowers it. All this is at 0 K, for perfectly ordered crystals, without zero-point energy, spin–orbit coupling, a Hubbard U or long-range dispersion forces. VASP gives the energies, forces and stresses, and our own optimiser moves the atoms and the cell, with the stress corrected for the finite cutoff. In our tests, runs on one structure settled in states up to 0.17 eV per atom apart, and volumes were up to 8% too small."}, "values": {"volume_Å3_per_atom": 24.64, "density_g_per_cm3": 2.79, "formation_energy_eV_per_atom": -0.349, "band_gap_eV": 1.76, "least_direct_gap_eV": 1.97, "magnetic_order": "none"}, "structure": {"cell": {"a": 6.063, "c": 20.901}, "sites": [["Sn", "3a", 0, 0, 0], ["P", "3a", 0, 0, 0.2808], ["P", "3a", 0, 0, 0.3855], ["S", "9b", 0.0203, 0.3386, 0.0791], ["S", "9b", 0.0205, 0.6825, 0.9207]], "relaxed_in": "MS2", "starting_structure": "a calculated one from the Materials Project", "before_relaxation": {"space_group": "R3", "cell": {"a": 6.059, "c": 20.255}, "sites": [["Sn", "3a", 0, 0, 0], ["P", "3a", 0, 0, 0.2782], ["P", "3a", 0, 0, 0.3877], ["S", "9b", 0.0183, 0.3397, 0.0816], ["S", "9b", 0.0191, 0.6808, 0.9179]]}}, "notes_on_the_results": {"notes": ["Relaxed SnP₂S₆: space group R3, 9 atoms in the primitive cell, 24.64 Å³ per atom, 2.79 g/cm³", "Neighbours: Sn has 6 S at 2.59 Å [SnS₆ octahedron, angles 83 to 100°]. P1 has 3 S at 2.03 Å and 1 P at 2.19 Å. P2 has 3 S at 2.03 Å and 1 P at 2.19 Å. S1 has 1 P at 2.03 Å and 1 Sn at 2.59 Å (P–S–Sn 105°). S2 has 1 P at 2.03 Å and 1 Sn at 2.59 Å (P–S–Sn 105°).", "The strongest bonds, judged by their lengths, form layers, and the shortest contact between those is S–S at 4.14 Å.", "Formation energy: −0.349 eV per atom, from white Sn (space group I4_1/amd; MS2 puts this form 43 meV per atom lower than grey Sn), black P (space group Cmce; measured enthalpies usually start from red P or else from white P, which lies higher) and orthorhombic S₈ (space group Fddd).", "Magnetism: no moments survive from a start with parallel spins.", "Band gap (MS2): 1.76 eV, indirect, from a point near k = (0.33, 0.35, 0.34) to Γ. The least direct gap is 1.97 eV, at a point near k = (0.65, −0.33, 0.17). Here k is in the reciprocal axes of the conventional cell."]}, "run_times": {"this_calculation": ["VASP, MS2 single point (9 atoms, 25 k-points, spin-polarised, light settings): 2.3 min on 4 vCPUs (AMD EPYC).", "The learned potential PET-OMat, finite-difference Hessian to precondition DFT's relaxation, 2 runs (9 atoms): 11 to 18 s each on 4 vCPUs (AMD EPYC).", "VASP, MS2 relaxation (9 atoms, 25 k-points, 4 steps): 5.2 min on 4 vCPUs (AMD EPYC).", "VASP, MS2 relaxation (9 atoms, 100 k-points, 3 steps): 4.0 min on 16 vCPUs (AMD EPYC).", "VASP, MS2 single point with band energies (9 atoms, 50 k-points, bands at 127 k-points): 9.1 min on 4 vCPUs (Intel Xeon).", "Together these used 2.2 vCPU-hours."]}}